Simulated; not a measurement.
{"subject": "A step of wet etching: the Si–N bond of Si(NH₂)(OH)₂–N(SiH₃)₂, attacked in water by H₂PO₄⁻, with 3 further water molecules", "context": "The cluster is a free molecule that stands for one site of silicon nitride, with no lattice to hold it. The etchant is met in hot phosphoric acid. Clusters and etchants are crossed systematically, so this needn't be a workable etch, and one step's rate isn't a film's etch rate.", "cluster_smiles": "N[Si:1](O)(O)[N:2]([SiH3])[SiH3]", "etchant_smiles": "[O-:3]P(O)(O)=O", "numbered_atoms": "1 is the centre, 2 leaves it, and 3 or an atom like it attacks. Protons on N, O, S and halogens are free to move, so the names are of the starting forms.", "total_charge": -1, "method": {"search": "A learned potential (OrbMol-v2), with a correction for the solvent that we fitted to DFT, searched at random for the complexes, intermediates and saddles, with protons passing directly or by way of the other molecules. It kept only paths on which the named etchant breaks the named bond, though a water may bind the centre too, and which leave the cluster's other bonds whole. So an attack by another of the molecules, on another bond or on a capping group may be faster. Most of that search ran on a quicker network that we taught to copy the potential, which then refined the lowest. All structures are closed shells, so no path by way of radicals, or of the solid's own electrons and holes, was searched.", "structures_and_vibrations": "B3LYP-D4 in PySCF, in a C-PCM continuum of water with SMD's radii (but at least 2 Å for metals), then converged the lowest candidates, followed each saddle downhill to both its ends by relaxations in short steps, and gave the vibrations, by differences of its forces. Its basis is def2-SVP on H to F, and def2-TZVP on heavier atoms without the main groups' f functions, with diffuse functions on N, chalcogens and halogens. Every structure, vibration and energy here is from DFT or beyond. ", "energies": "Final energies are single points by PySCF, in the def2-TZVPD basis with density fitting, in SMD's continuum of water at 25 °C, with SMD18's radii for Br and I and at least 2 Å for each metal. Elements past Kr have def2's scalar-relativistic core potentials, and there is no other relativity, no spin–orbit coupling and no counterpoise correction. The second continuum is C-PCM, with 1.2 times the van der Waals radii (1.32 Å for H, and at least 2.4 Å for metals) and no surface tensions. The values in a vacuum are on the same structures. There most ions with two or more negative charges don't bind their last electrons, which only the basis holds in. CCSD(T) is a composite estimate of its basis limit in a vacuum, with ωB97M-V's solvation energy added: Hartree–Fock in quadruple zeta, MP2's correlation extrapolated from triple and quadruple zeta (both by PySCF), and Psi4's DLPNO-CCSD(T) less its local MP2 in triple zeta, with its normal cut-offs, but for a tight one on pairs and looser ones on triples. The bases are jun-cc-pV(n+d)Z for H, B to F and Al to Cl, cc-pwCVnZ for the d block, and aug-cc-pwCVnZ less its highest diffuse shell for the heavier p block, with core potentials from Cu on. The d block's outer cores and the heavier p block's d shells are correlated, and other cores are frozen. On 14 small reactions of ours, the local approximation was 0.014 eV (0.6% of their mean size) from canonical CCSD(T) on average, and at most 0.04 eV (3%), and bound every complex a little too weakly.", "charges_and_bond_orders": "Charges, Wiberg's bond orders (both in intrinsic atomic orbitals) and frontier levels are ωB97M-V's in SMD. Atoms are numbered by their lines in that point's own structure, and angles are in degrees.", "free_energies": "A free energy adds to each method's energy the zero-point and thermal terms of a rigid rotor and harmonic oscillator, with Grimme's free-rotor entropy for soft modes, at 1 mol/L. Each state is the lowest arrangement that was found for it, with no symmetry number or entropy of conformers, so values are for one bond. Changes of conformer and of hydrogen bonds, the moves of protons away from an intermediate's centre or within the reactants' and products' complexes, and a metal's uptake of water are all taken to be fast.", "barriers_and_rates": "The barrier is the largest rise in free energy along the path, from the separate reactants, their complex, or any intermediate that is reached before that rise's top. B3LYP-D4, with estimated thermal terms, judges which minima off the path are so reached. But where such a minimum seemed deep enough to raise the barrier, and its way in lay within about 30 kJ/mol of that top, ωB97M-V at 25 °C settles it for all methods. Every method's barrier is along the path that is lowest by ωB97M-V, which needn't be its own lowest. Rates are Eyring's, with no tunnelling or recrossing. The continuum is that of pure water at 25 °C at every temperature, which is a rough stand-in for a hot or concentrated bath, and its own entropy is counted in the energy. Bringing molecules together costs a gas's entropy here, so a barrier from the separate reactants probably grows too fast with temperature, by roughly 15 kJ/mol in 100 K, and these rates give no reliable activation energy."}, "known_errors": "These calculations missed their check against measurements, in every method. On 31 measured rates of molecules in water, ωB97M-V's barriers are 13 kJ/mol (17%) off on average, which is over a hundredfold in rate. It orders 49 of 53 clearly different pairs of molecules' rates rightly, but its differences are about as far off as the measured ones are large. Against 19 etch rates of Si, Ge and their compounds, each taken as one site's barrier, it's 27 kJ/mol (30%) off, and orders only 16 of 21 clear pairs rightly, so it doesn't predict selectivities. Its 22 activation energies are 30 kJ/mol (51%) too low on average. No molecule tested an oxidation, fluoride's attack on Si, or any bond of Si or Ge but Si–O, and nothing tested HfO₂, ZrO₂, a low-k film or any III–V compound but AlN. For Si–N bonds, ωB97M-V's barriers are 38 kJ/mol (40%) too low on average against six etch rates of silicon nitride, and they wrongly make it faster than silica in dilute HF. In our own tests, three new searches in place of the one, with an earlier and less thorough way of following them up, moved 102 barriers by 4 kJ/mol (6%) on average, 13 of them by over 10, and by at most 26. Converging and vibrating the structures again in a triple-zeta basis on every atom moved 21 smaller cases' barriers by 1.2 kJ/mol (1.4%) on average, and by at most 4. The forces leave out the grid's response. Adding it, on a finer grid, moved 34 structures' free energies by 0.3 kJ/mol on average (0.4% of a typical barrier), and by at most 3.", "separate_reactants": {"about": "The zero of every level is the cluster alone at 1 mol/L, and the etchant together with its waters at 1 mol/L, each in the continuum.", "cluster": {"centre": "Si2", "centre's_charge": 1.84, "centre's_neighbours": [{"atoms": "Si2–N5", "group": "N(Si)(Si), which leaves", "length_ang": 1.724, "bond_order": 0.73, "charge": -1.34, "hydrogen_bonds_accepted": 0}, {"atoms": "Si2–N1", "group": "NH₂", "length_ang": 1.697, "bond_order": 0.83, "charge": -1.05, "hydrogen_bonds_accepted": 0, "angle_from_the_leaving_atom": 110}, {"atoms": "Si2–O3", "group": "OH", "length_ang": 1.65, "bond_order": 0.74, "charge": -0.91, "hydrogen_bonds_accepted": 0, "angle_from_the_leaving_atom": 115}, {"atoms": "Si2–O4", "group": "OH", "length_ang": 1.653, "bond_order": 0.73, "charge": -0.9, "hydrogen_bonds_accepted": 0, "angle_from_the_leaving_atom": 102}], "highest_filled_eV": -9.826, "lowest_empty_eV": 0.737}, "etchant_with_its_waters": {"molecules": "H₂PO₄⁻ + 3 H₂O", "highest_filled_eV": -10.132}}, "mechanism": "associative: the centre takes a new group, and the bond breaks afterwards", "lowest_path_found": [{"point": "the reactants' complex", "molecules": "Si₃H₁₀N₂O₂ + H₂PO₄⁻ + 3 H₂O", "free_energy_at_25_C_kJ_per_mol": {"ωB97M-V": 11.0, "PBE0-D3(BJ)": -3.4, "r²SCAN-D4": -5.7, "LC-ωPBE-D3(BJ)": 5.3, "ωB97M-V in C-PCM": 10.4}, "energy_without_thermal_terms_by_ωB97M-V_kJ_per_mol": -61.8, "centre": "Si2", "centre's_charge": 1.82, "centre's_neighbours": [{"atoms": "Si2–N5", "group": "N(Si)(Si), which leaves", "length_ang": 1.719, "bond_order": 0.74, "charge": -1.34, "hydrogen_bonds_accepted": 0}, {"atoms": "Si2–N1", "group": "NH₃", "length_ang": 1.851, "bond_order": 0.52, "charge": -0.8, "hydrogen_bonds_accepted": 0, "angle_from_the_leaving_atom": 107}, {"atoms": "Si2–O3", "group": "O", "length_ang": 1.577, "bond_order": 0.98, "charge": -1.04, "hydrogen_bonds_accepted": 2, "angle_from_the_leaving_atom": 114}, {"atoms": "Si2–O4", "group": "OH", "length_ang": 1.63, "bond_order": 0.78, "charge": -0.93, "hydrogen_bonds_accepted": 0, "angle_from_the_leaving_atom": 108}]}, {"point": "saddle 1", "what": "Between the two ends of its descents, Si2–O10 forms.", "unstable_mode_per_cm": "107i", "that_mode_mostly_changes": ["Si2–O10"], "free_energy_at_25_C_kJ_per_mol": {"ωB97M-V": 26.8, "PBE0-D3(BJ)": 20.2, "r²SCAN-D4": 16.4, "LC-ωPBE-D3(BJ)": 22.0, "ωB97M-V in C-PCM": 35.9}, "energy_without_thermal_terms_by_ωB97M-V_kJ_per_mol": -43.0, "centre": "Si2", "centre's_charge": 1.84, "centre's_neighbours": [{"atoms": "Si2–N5", "group": "N(Si)(Si), which leaves", "length_ang": 1.713, "bond_order": 0.74, "charge": -1.34, "hydrogen_bonds_accepted": 0}, {"atoms": "Si2–N1", "group": "NH₃", "length_ang": 1.872, "bond_order": 0.51, "charge": -0.77, "hydrogen_bonds_accepted": 0, "angle_from_the_leaving_atom": 102}, {"atoms": "Si2–O3", "group": "OH", "length_ang": 1.61, "bond_order": 0.84, "charge": -0.93, "hydrogen_bonds_accepted": 0, "angle_from_the_leaving_atom": 114}, {"atoms": "Si2–O4", "group": "OH", "length_ang": 1.635, "bond_order": 0.78, "charge": -0.9, "hydrogen_bonds_accepted": 0, "angle_from_the_leaving_atom": 117}, {"atoms": "Si2–O10", "group": "O(P)", "length_ang": 2.529, "bond_order": 0.14, "charge": -1.04, "hydrogen_bonds_accepted": 1, "angle_from_the_leaving_atom": 88}], "other_imaginary_modes_counted_as_real_per_cm": ["24i"]}, {"point": "intermediate 1", "what": "an adduct", "molecules": "Si₃H₁₂PN₂O₆⁻ + 3 H₂O", "free_energy_at_25_C_kJ_per_mol": {"ωB97M-V": -16.0, "PBE0-D3(BJ)": -15.9, "r²SCAN-D4": -21.6, "LC-ωPBE-D3(BJ)": -21.2, "ωB97M-V in C-PCM": -10.7}, "energy_without_thermal_terms_by_ωB97M-V_kJ_per_mol": -95.4, "centre": "Si2", "centre's_charge": 1.79, "centre's_neighbours": [{"atoms": "Si2–N5", "group": "N(Si)(Si), which leaves", "length_ang": 1.756, "bond_order": 0.68, "charge": -1.34, "hydrogen_bonds_accepted": 0}, {"atoms": "Si2–N1", "group": "NH₃", "length_ang": 2.015, "bond_order": 0.4, "charge": -0.76, "hydrogen_bonds_accepted": 0, "angle_from_the_leaving_atom": 91}, {"atoms": "Si2–O3", "group": "OH", "length_ang": 1.662, "bond_order": 0.74, "charge": -0.94, "hydrogen_bonds_accepted": 0, "angle_from_the_leaving_atom": 118}, {"atoms": "Si2–O4", "group": "OH", "length_ang": 1.658, "bond_order": 0.75, "charge": -0.93, "hydrogen_bonds_accepted": 0, "angle_from_the_leaving_atom": 119}, {"atoms": "Si2–O10", "group": "O(P)", "length_ang": 1.805, "bond_order": 0.5, "charge": -0.97, "hydrogen_bonds_accepted": 1, "angle_from_the_leaving_atom": 91}]}, {"point": "saddle 2", "what": "Between the two ends of its descents, H32 moves from O8 to N5.", "unstable_mode_per_cm": "1022i", "that_mode_mostly_changes": ["N5–H32", "O8–H32"], "free_energy_at_25_C_kJ_per_mol": {"ωB97M-V": 19.9, "PBE0-D3(BJ)": 11.0, "r²SCAN-D4": 3.9, "LC-ωPBE-D3(BJ)": 11.3, "ωB97M-V in C-PCM": 25.4}, "energy_without_thermal_terms_by_ωB97M-V_kJ_per_mol": -53.0, "centre": "Si2", "centre's_charge": 1.82, "centre's_neighbours": [{"atoms": "Si2–N5", "group": "N(Si)(Si), which leaves", "length_ang": 1.915, "bond_order": 0.5, "charge": -1.22, "hydrogen_bonds_accepted": 1}, {"atoms": "Si2–N1", "group": "NH₃", "length_ang": 1.991, "bond_order": 0.43, "charge": -0.76, "hydrogen_bonds_accepted": 0, "angle_from_the_leaving_atom": 179}, {"atoms": "Si2–O3", "group": "OH", "length_ang": 1.646, "bond_order": 0.74, "charge": -0.91, "hydrogen_bonds_accepted": 0, "angle_from_the_leaving_atom": 90}, {"atoms": "Si2–O4", "group": "OH", "length_ang": 1.663, "bond_order": 0.72, "charge": -0.89, "hydrogen_bonds_accepted": 0, "angle_from_the_leaving_atom": 90}, {"atoms": "Si2–O12", "group": "O(P)", "length_ang": 1.674, "bond_order": 0.66, "charge": -1.0, "hydrogen_bonds_accepted": 0, "angle_from_the_leaving_atom": 93}], "other_changing_bonds": [{"atoms": "N5–H32", "length_ang": 1.285, "bond_order": 0.42}, {"atoms": "O8–H32", "length_ang": 1.223, "bond_order": 0.41}]}, {"point": "intermediate 2", "what": "an adduct", "molecules": "Si₃H₁₂PN₂O₆⁻ + 3 H₂O", "free_energy_at_25_C_kJ_per_mol": {"ωB97M-V": 18.4, "PBE0-D3(BJ)": 13.3, "r²SCAN-D4": 8.2, "LC-ωPBE-D3(BJ)": 10.2, "ωB97M-V in C-PCM": 28.1}, "energy_without_thermal_terms_by_ωB97M-V_kJ_per_mol": -64.1, "centre": "Si2", "centre's_charge": 1.84, "centre's_neighbours": [{"atoms": "Si2–N5", "group": "NH(Si)(Si), which leaves", "length_ang": 2.025, "bond_order": 0.4, "charge": -1.11, "hydrogen_bonds_accepted": 0}, {"atoms": "Si2–N1", "group": "NH₃", "length_ang": 1.942, "bond_order": 0.46, "charge": -0.77, "hydrogen_bonds_accepted": 0, "angle_from_the_leaving_atom": 177}, {"atoms": "Si2–O3", "group": "OH", "length_ang": 1.657, "bond_order": 0.74, "charge": -0.89, "hydrogen_bonds_accepted": 0, "angle_from_the_leaving_atom": 85}, {"atoms": "Si2–O4", "group": "OH", "length_ang": 1.644, "bond_order": 0.73, "charge": -0.94, "hydrogen_bonds_accepted": 0, "angle_from_the_leaving_atom": 92}, {"atoms": "Si2–O10", "group": "O(P)", "length_ang": 1.651, "bond_order": 0.7, "charge": -1.0, "hydrogen_bonds_accepted": 0, "angle_from_the_leaving_atom": 90}]}, {"point": "saddle 3", "what": "Between the two ends of its descents, Si2–N5 breaks.", "unstable_mode_per_cm": "169i", "that_mode_mostly_changes": ["Si2–N5"], "free_energy_at_25_C_kJ_per_mol": {"ωB97M-V": 23.7, "PBE0-D3(BJ)": 20.6, "r²SCAN-D4": 12.6, "LC-ωPBE-D3(BJ)": 20.5, "ωB97M-V in C-PCM": 32.1}, "energy_without_thermal_terms_by_ωB97M-V_kJ_per_mol": -53.8, "centre": "Si2", "centre's_charge": 1.88, "centre's_neighbours": [{"atoms": "Si2–N5", "group": "NH(Si)(Si), which leaves", "length_ang": 2.437, "bond_order": 0.19, "charge": -1.15, "hydrogen_bonds_accepted": 0}, {"atoms": "Si2–N1", "group": "NH₃", "length_ang": 1.88, "bond_order": 0.51, "charge": -0.78, "hydrogen_bonds_accepted": 0, "angle_from_the_leaving_atom": 176}, {"atoms": "Si2–O3", "group": "OH", "length_ang": 1.637, "bond_order": 0.77, "charge": -0.88, "hydrogen_bonds_accepted": 0, "angle_from_the_leaving_atom": 80}, {"atoms": "Si2–O4", "group": "OH", "length_ang": 1.618, "bond_order": 0.79, "charge": -0.93, "hydrogen_bonds_accepted": 0, "angle_from_the_leaving_atom": 86}, {"atoms": "Si2–O10", "group": "O(P)", "length_ang": 1.624, "bond_order": 0.74, "charge": -1.0, "hydrogen_bonds_accepted": 0, "angle_from_the_leaving_atom": 83}]}, {"point": "the products' complex", "molecules": "SiH₅PNO₆⁻ + Si₂H₇N + 3 H₂O", "free_energy_at_25_C_kJ_per_mol": {"ωB97M-V": -15.5, "PBE0-D3(BJ)": -17.4, "r²SCAN-D4": -22.2, "LC-ωPBE-D3(BJ)": -15.0, "ωB97M-V in C-PCM": -13.5}, "energy_without_thermal_terms_by_ωB97M-V_kJ_per_mol": -80.9, "centre": "Si2", "centre's_charge": 1.89, "centre's_neighbours": [{"atoms": "Si2–N5", "group": "NH(Si)(Si), which leaves", "length_ang": 3.635, "bond_order": 0, "charge": -1.17, "hydrogen_bonds_accepted": 1}, {"atoms": "Si2–N1", "group": "NH₂", "length_ang": 1.707, "bond_order": 0.8, "charge": -1.04, "hydrogen_bonds_accepted": 1}, {"atoms": "Si2–O3", "group": "OH", "length_ang": 1.631, "bond_order": 0.77, "charge": -0.92, "hydrogen_bonds_accepted": 0}, {"atoms": "Si2–O4", "group": "OH", "length_ang": 1.632, "bond_order": 0.77, "charge": -0.92, "hydrogen_bonds_accepted": 1}, {"atoms": "Si2–O10", "group": "O(P)", "length_ang": 1.656, "bond_order": 0.66, "charge": -0.99, "hydrogen_bonds_accepted": 0}]}], "net_reaction": {"about": "That bond's reaction with the neutral reagent, between separate molecules in the continuum with no explicit water, each at 1 mol/L but for water, which is pure. The form of N[Si](O)(O)OP(=O)(O)O that is used has NH₃(Si) and O(P) in place of the named form's NH₂(Si) and OH(P), since none was found that is clearly lower by ωB97M-V. Against eight measured equilibria, ωB97M-V's net reactions are 28 kJ/mol (109%) too favourable for the four in which HF replaces a borate's OH, and 6 (47%) off on average for the rest.", "smiles": "N[Si](O)(O)N([SiH3])[SiH3] + O=P(O)(O)O >> N[Si](O)(O)OP(=O)(O)O + [SiH3]N[SiH3]", "free_energy_at_25_C_kJ_per_mol": {"ωB97M-V": -44.8, "PBE0-D3(BJ)": -47.3, "r²SCAN-D4": -52.6, "LC-ωPBE-D3(BJ)": -45.0, "CCSD(T)": -46.3, "ωB97M-V in C-PCM": -38.2}, "energy_without_thermal_terms_by_ωB97M-V_kJ_per_mol": -52.4}, "other_saddles_or_held_points": {"about": "These are the structures' own B3LYP-D4 energies, with no thermal terms, above the reactants' complex. None is on the paths above.", "list": [{"between": ["the reactants' complex", "an adduct"], "is_a_saddle": true, "energy_kJ_per_mol": 36.2, "changing_bonds_ang": ["Si–O 2.23"]}, {"between": ["the products' complex", "intermediate 1"], "is_a_saddle": true, "energy_kJ_per_mol": 40.2, "changing_bonds_ang": ["Si–N 1.95", "N–H 1.31", "O–H 1.20"]}, {"between": ["intermediate 1", "an adduct"], "is_a_saddle": true, "energy_kJ_per_mol": 48.3, "changing_bonds_ang": ["O–H 1.20", "O–H 1.22"]}]}, "starts_in_the_search": 10951, "series": ["Si–N(SiH₃)₂, with NH₂ or OH on the centre, in which what changes is the number of OH groups on the centre", "Si(NH₂)(OH)₂–N(SiH₃)₂ with each etchant"], "structures_ang": {"the separate cluster": ["N -1.350 0.827 1.599", "Si -0.063 -0.157 1.097", "O -0.504 -1.651 1.643", "O 1.455 0.200 1.646", "N 0.132 -0.035 -0.611", "Si -1.292 -0.124 -1.620", "Si 1.706 0.233 -1.321", "H -1.839 0.652 2.474", "H -1.383 1.812 1.344", "H 0.151 -2.362 1.593", "H 1.636 0.141 2.595", "H -2.321 -0.958 -0.956", "H -0.936 -0.737 -2.922", "H -1.872 1.218 -1.885", "H 1.525 0.271 -2.794", "H 2.655 -0.857 -0.986", "H 2.299 1.524 -0.896"], "the reactants' complex": ["N -1.349 -1.579 -0.197", "Si 0.350 -0.878 -0.418", "O 0.122 0.592 -0.943", "O 1.028 -1.101 1.048", "N 1.167 -1.892 -1.540", "Si 1.719 -3.484 -1.081", "Si 1.506 -1.236 -3.125", "O -2.103 1.796 -0.681", "P -2.842 1.700 0.726", "O -2.241 2.896 1.614", "O -2.487 0.374 1.380", "O -4.294 2.004 0.529", "O 0.376 2.816 2.206", "O -0.282 0.224 2.949", "O 1.650 2.579 -0.137", "H -1.860 -1.659 -1.084", "H -1.365 -2.507 0.241", "H -1.264 2.848 1.813", "H 0.595 -0.630 1.820", "H 1.661 -4.388 -2.254", "H 3.114 -3.470 -0.572", "H 0.831 -4.007 -0.015", "H 0.259 -0.860 -3.835", "H 2.391 -0.049 -3.059", "H 2.200 -2.296 -3.899", "H -1.196 1.312 -0.760", "H -1.148 0.266 2.467", "H 0.700 3.575 2.714", "H 2.561 2.257 -0.067", "H 0.921 2.781 1.371", "H 0.064 1.138 2.850", "H -1.900 -0.921 0.418", "H 1.118 1.798 -0.480"], "saddle 1": ["N -1.299 2.393 -2.849", "Si -0.562 1.159 -1.651", "O 0.820 0.912 -2.439", "O -1.824 0.123 -1.725", "N -0.391 2.095 -0.227", "Si 1.210 2.644 0.226", "Si -1.740 2.481 0.811", "O 1.108 -3.174 -0.696", "P 1.380 -1.687 -0.529", "O 0.095 -0.873 -0.296", "O 2.316 -1.493 0.783", "O 2.194 -1.073 -1.669", "O 1.031 -2.546 2.937", "O -1.250 -1.318 1.957", "O 0.960 -4.825 1.377", "H -0.709 3.227 -2.954", "H -2.228 2.726 -2.562", "H 1.425 0.125 -2.158", "H -1.585 -0.682 -1.222", "H 1.068 3.334 1.533", "H 2.160 1.521 0.372", "H 1.749 3.601 -0.771", "H -1.748 1.649 2.041", "H -1.668 3.904 1.222", "H -2.996 2.246 0.061", "H 0.098 -5.266 1.334", "H 1.898 -1.858 1.611", "H 0.959 -3.436 2.518", "H 0.171 -2.110 2.723", "H -0.773 -1.107 1.102", "H -1.448 -0.458 2.356", "H -1.413 1.995 -3.790", "H 0.992 -4.228 0.572"], "intermediate 1": ["N -1.352 1.930 -2.387", "Si -0.350 0.597 -1.255", "O 0.735 0.591 -2.515", "O -1.756 -0.281 -1.306", "N -0.131 1.781 0.023", "Si 1.424 1.859 0.803", "Si -1.380 2.800 0.659", "O 0.889 -3.133 -0.534", "P 1.590 -1.797 -0.603", "O 0.540 -0.649 -0.299", "O 2.652 -1.696 0.591", "O 2.335 -1.469 -1.873", "O 1.576 -2.268 2.962", "O -0.740 -1.077 2.146", "O -1.766 -2.892 -0.441", "H -0.823 2.793 -2.539", "H -2.278 2.193 -2.038", "H 1.442 -0.094 -2.421", "H -1.731 -1.199 -0.941", "H 1.548 0.978 1.990", "H 2.516 1.553 -0.147", "H 1.604 3.256 1.285", "H -1.368 4.167 0.070", "H -2.711 2.205 0.385", "H -1.205 2.942 2.127", "H -2.135 -3.432 -1.155", "H 2.281 -1.953 1.486", "H 1.418 -3.218 3.079", "H 0.683 -1.877 2.782", "H -0.346 -0.861 1.270", "H -0.868 -0.222 2.583", "H -1.510 1.521 -3.312", "H -0.781 -3.048 -0.478"], "saddle 2": ["N -0.021 2.073 1.474", "Si 0.791 0.808 0.168", "O 0.711 -0.416 1.266", "O 2.142 1.772 0.057", "N 1.546 -0.392 -1.119", "Si 2.492 0.353 -2.414", "Si 2.201 -1.893 -0.450", "O -0.649 -0.888 -2.203", "P -1.550 0.275 -1.678", "O -2.598 -0.261 -0.706", "O -2.091 1.147 -2.774", "O -0.518 1.168 -0.810", "O -2.835 1.097 1.583", "O -1.419 -0.911 2.831", "O -2.043 -2.523 0.647", "H -0.050 3.034 1.121", "H 0.467 2.102 2.374", "H -0.022 -0.500 1.931", "H 2.166 2.619 0.522", "H 2.497 -0.577 -3.571", "H 1.854 1.619 -2.834", "H 3.897 0.585 -2.008", "H 3.125 -1.668 0.682", "H 2.999 -2.514 -1.545", "H 1.121 -2.838 -0.096", "H -2.228 -1.710 0.101", "H -3.748 1.370 1.751", "H -1.003 1.815 1.663", "H -2.837 0.628 0.702", "H -1.999 -0.162 2.562", "H -1.661 -1.612 2.180", "H 0.464 -0.743 -1.716", "H -1.200 -2.860 0.307"], "intermediate 2": ["N 2.532 1.401 0.341", "Si 1.189 0.004 0.471", "O 2.145 -0.917 1.463", "O 1.245 -0.275 -1.148", "N -0.196 -1.451 0.730", "Si -0.362 -1.982 2.435", "Si -0.033 -2.781 -0.459", "O -1.246 2.445 -0.548", "P -1.377 1.653 0.759", "O 0.134 1.114 1.088", "O -1.771 2.489 1.950", "O -2.222 0.385 0.570", "O -3.074 -0.545 -1.782", "O -0.734 0.763 -2.583", "O 1.146 3.495 -1.120", "H 3.397 1.091 -0.111", "H 2.148 2.180 -0.231", "H 3.014 -0.584 1.729", "H -3.070 -1.510 -1.700", "H -0.115 -0.848 3.345", "H 0.577 -3.096 2.675", "H -1.751 -2.468 2.610", "H 1.385 -3.172 -0.568", "H -0.805 -3.932 0.077", "H -0.610 -2.373 -1.751", "H -2.785 -0.207 -0.888", "H 0.503 0.067 -1.730", "H 2.794 1.806 1.245", "H -1.084 -0.916 0.533", "H -0.943 1.462 -1.904", "H -1.510 0.165 -2.508", "H 0.238 3.138 -0.911", "H 1.238 3.397 -2.079"], "saddle 3": ["N 2.823 0.932 0.462", "Si 1.323 -0.201 0.415", "O 1.980 -1.477 1.202", "O 1.196 -0.328 -1.193", "N -0.615 -1.676 0.507", "Si -0.754 -2.355 2.121", "Si -0.620 -2.745 -0.885", "O -0.702 2.629 -0.161", "P -1.010 1.716 1.033", "O 0.354 0.811 1.237", "O -1.182 2.444 2.341", "O -2.115 0.711 0.715", "O 1.817 3.364 -0.599", "O -0.586 1.166 -2.405", "O -3.094 0.161 -1.695", "H 3.625 0.565 -0.063", "H 2.569 1.854 0.035", "H 2.866 -1.383 1.583", "H 1.907 3.415 -1.562", "H -2.172 -2.693 2.414", "H -0.289 -1.396 3.144", "H 0.039 -3.605 2.174", "H -1.595 -3.852 -0.682", "H -1.011 -1.999 -2.097", "H 0.717 -3.360 -1.049", "H 0.855 3.139 -0.440", "H 0.496 0.196 -1.697", "H 3.156 1.131 1.412", "H -1.304 -0.901 0.418", "H -0.641 1.810 -1.645", "H -1.466 0.728 -2.367", "H -3.797 0.797 -1.893", "H -2.771 0.405 -0.780"], "the products' complex": ["N 3.112 0.903 -0.295", "Si 1.607 0.105 -0.404", "O 1.667 -1.486 -0.050", "O 0.986 0.299 -1.901", "N -0.992 -2.169 0.729", "Si -0.894 -2.408 2.453", "Si -1.500 -3.371 -0.427", "O -0.777 1.952 2.439", "P -0.733 1.624 0.869", "O 0.627 0.797 0.737", "O -1.879 0.736 0.482", "O -0.580 2.947 0.174", "O 2.175 3.703 0.049", "O 0.044 2.742 -2.480", "O -1.882 -0.322 -2.083", "H 3.740 0.835 -1.096", "H 2.558 2.809 -0.094", "H 0.791 -1.861 0.228", "H -0.921 1.169 2.999", "H -2.200 -2.759 3.073", "H -0.407 -1.148 3.064", "H 0.057 -3.512 2.728", "H -1.247 -4.693 0.200", "H -2.943 -3.264 -0.759", "H -0.713 -3.271 -1.678", "H 1.212 3.534 0.124", "H 0.702 1.212 -2.189", "H 3.650 0.804 0.566", "H -1.326 -1.216 0.511", "H -0.761 2.625 -3.008", "H -0.274 2.910 -1.558", "H -0.916 -0.316 -2.209", "H -1.981 0.091 -1.196"]}, "run_times": ["search by a learned potential (OrbMol-v2) plus a model of solvation (33 atoms): 749 s on 32 vCPUs (AMD EPYC).", "convergence of saddles, with the descents to their ends, by B3LYP-D4 in C-PCM water, in PySCF, 6 runs (33 atoms): 1,018 to 1,816 s each on 16 vCPUs (AMD EPYC).", "relaxation of the lowest candidates by B3LYP-D4 in C-PCM water, in PySCF, 4 runs (33 atoms): 602 to 1,391 s each on 16 vCPUs (AMD EPYC, Intel Xeon).", "vibrations by B3LYP-D4 in C-PCM water, in PySCF, 7 runs (33 atoms): 1,335 to 2,603 s each on 32 vCPUs (AMD EPYC, Intel Xeon).", "def2-TZVPD single points in PySCF, in four functionals in SMD water, and in ωB97M-V also in C-PCM and a vacuum, 11 runs (33 atoms): 786 to 1,389 s each on 8 vCPUs (AMD EPYC, Intel Xeon).", "search by a learned potential (OrbMol-v2) plus a model of solvation, 3 runs (15 to 17 atoms): 118 to 438 s each on 16 vCPUs (AMD EPYC).", "relaxation of the lowest candidates by B3LYP-D4 in C-PCM water, in PySCF, 2 runs (15 to 17 atoms): 156 to 175 s each on 8 vCPUs (AMD EPYC).", "vibrations by B3LYP-D4 in C-PCM water, in PySCF, 3 runs (15 to 17 atoms): 188 to 207 s each on 16 vCPUs (AMD EPYC).", "relaxation of the lowest candidates by B3LYP-D4 in C-PCM water, in PySCF, 3 runs (8 to 16 atoms): 53 to 199 s each on 4 vCPUs (AMD EPYC).", "search by a learned potential (OrbMol-v2) plus a model of solvation, 2 runs (8 to 10 atoms): 133 to 161 s each on 4 vCPUs (AMD EPYC).", "vibrations by B3LYP-D4 in C-PCM water, in PySCF, 2 runs (8 to 10 atoms): 79 to 86 s each on 4 vCPUs (AMD EPYC).", "def2-TZVPD single points in PySCF, in four functionals in SMD water, and in ωB97M-V also in C-PCM and a vacuum, 5 runs (8 to 17 atoms): 84 to 317 s each on 4 vCPUs (AMD EPYC)."]}